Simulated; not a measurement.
{"formula": "LaAg2Al5", "space_group": "Immm", "property": "optical response and colour of a metal", "method": {"name": "r²SCAN", "program": "dft", "known_error": "In our tests on 21 metals, its reflectance near 633 nm missed the measured one by 4 percentage points in the median, but by 19 to 28 in copper, TiN and AuAl₂, and in an earlier test by 38 in VN."}, "notes": ["The spectrum is that of independent particles, without local fields or spin–orbit coupling. The free electrons' damping isn't calculated, but taken as 0.1 eV. The transitions between bands are smeared by 0.1 eV, and their lifetimes, which would smooth peaks and dips, are left out.", "A reflectance is a flat surface's at normal incidence, and the colour is that of its mirror reflection in daylight. They and ε are means over polarisations. The film is free-standing and has that mean ε, and the sunlight is AM1.5G. The sphere is far smaller than the wavelength, and a value for a range is a mean over photon energy. The dip is the lowest clear local minimum from 390 to 750 nm, and its place is only rough.", "r²SCAN puts the filled d bands of Ag too high, so any transitions from them begin too low, in a true metal by some tenths of an eV. r²SCAN misplaces the f levels of La, so the transitions from or to them are unreliable.", "The lowest plasmon is taken as the first energy at which ε₁ rises through zero with an ε₂ under 2, or under 5 if that zero is sharp. The strongest peak of energy loss can lie far higher. Over 8 eV ε₁ often grazes zero, so the plasmon can be many eV wide, and another zero could have counted. Its energy hasn't been tested against measurement."], "structure": {"cell": {"a": 4.178, "b": 7.364, "c": 10.163}, "sites": [["La", "2a", 0, 0, 0], ["Ag", "4j", 0.5, 0, 0.2502], ["Al", "2d", 0.5, 0, 0.5], ["Al", "8l", 0, 0.1854, 0.3601]], "relaxed_in": "r²SCAN", "starting_structure": "a calculated one from the Alexandria database"}, "values": {"unscreened_plasma_energy_of_free_electrons_eV": 4.38, "least_unscreened_plasma_energy_over_polarisations_eV": 3.61, "polarisation_of_plasmon_and_onset": "along a", "lowest_plasmon_eV": 13.17, "interband_onset_eV": null, "reflectance_percent": {"450 nm": 62, "550 nm": 65, "633 nm": 61, "650 nm": 61}, "permittivity_at_633_nm": {"ε1": 1.0, "ε2": 34}, "dip_in_reflectance": {"wavelength_nm": 740, "reflectance_percent": 59}, "interband_ε2": {"0.5 eV": 44, "0.75 eV": 41, "1 eV": 40, "1.25 eV": 32, "1.5 eV": 33, "2 eV": 34, "3 eV": 19, "5 eV": 5.0}, "colour_CIELAB": {"L*": 84, "a*": -2, "b*": 1, "C*": 3}, "sunlight_absorbed_by_an_opaque_piece_percent": 37, "daylight_through_a_10_nm_film_percent": 13, "width_of_hyperbolic_range_eV": 0.0, "absorption_of_a_small_sphere_in_water_um2_per_um3": {"400 to 700 nm": 10, "700 to 1350 nm": 4.0}, "mean_interband_ε2_from_800_to_2500_nm": 38}, "ground_state": {"method": "r²SCAN", "program": "dft", "energy_above_hull_meV_per_atom": 35, "magnetic_order": "none"}, "notes_on_the_results": {"notes": ["The free electrons' plasma energy is 4.38 eV (5.1 along a, 3.6 along b and 4.3 along c). The plasmon is given for light polarised along a, where the crystal conducts best. That polarisation's ε₁ first rises through zero at 1.27 eV, but with an ε₂ of 26 that is too damped to count as a plasmon. The lowest zero that is sharp, or has little loss, is the plasmon at 13.17 eV.", "For light polarised along a, the ε₂ of the transitions between bands is already over 1 at 0.3 eV, the lowest energy that is looked at, so no onset is given. A clear window, in which it stays under 1 just above the plasmon, is looked for only where the plasmon lies under 5 eV.", "At 633 nm, by axis, ε is 2.0 + 29i along a, 4.0 + 36i along b and −3.0 + 36i along c. Depending on the polarisation, it reflects 59% along a, 61% along b and 64% along c, a contrast of 5 points.", "The absorption of a small sphere of it in water has no strong, clear peak between 0.5 and 5 eV, but rises to 75 μm² per μm³ by 5 eV. The sphere's plasmon needs ε₁ near −3.5 and a small ε₂.", "From 0.51 eV to 1.63 eV, ε₁ is negative for one polarisation and positive for another, and that is the widest of several such stretches. But to count as hyperbolic it has to be larger in size than ε₂ in both, and no such range is 0.05 eV wide. Within that stretch it comes nearest at 0.73 eV, where ε is −29 + 46i along a, 16 + 43i along b and −0.94 + 49i along c."]}, "run_times": {"this_property": ["r²SCAN single point with independent-particle optics (8 atoms, 432 k-points, 216-point k-mesh for the optics, 91 bands, k·p interpolation between the k-points): 61 s on 4 vCPUs (AMD EPYC)."]}}